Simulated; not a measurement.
{"formula": "Sr3La4O9", "space_group": "Cc", "property": "band gap", "method": {"name": "HSE06, without phonons or spin–orbit coupling, but for the values that name the coupling", "program": "dft"}, "notes": ["Coordinates of k are in the reciprocal axes of the conventional cell."], "values": {"band_gap_eV": 5.31, "gap_type": "indirect, but nearly direct", "valence_top_at": "zone-boundary point k = (1, 0, 0)", "conduction_bottom_at": "Γ", "least_direct_gap_eV": 5.33, "least_direct_gap_at": "Γ", "band_gap_with_spin_orbit_eV": 5.3}, "structure": {"cell": {"a": 11.781, "b": 7.293, "c": 13.427, "beta": 115.21}, "sites": [["Sr", "4a", 0, 0.0652, 0], ["Sr", "4a", 0.0964, 0.1603, 0.276], ["Sr", "4a", 0.1809, 0.4188, 0.9453], ["La", "4a", 0.0961, 0.3593, 0.6592], ["La", "4a", 0.3056, 0.1249, 0.5674], ["La", "4a", 0.3541, 0.3124, 0.225], ["La", "4a", 0.376, 0.1292, 0.863], ["O", "4a", 0.0643, 0.1377, 0.847], ["O", "4a", 0.0927, 0.2656, 0.4725], ["O", "4a", 0.1281, 0.3467, 0.1071], ["O", "4a", 0.1983, 0.0576, 0.682], ["O", "4a", 0.2924, 0.4299, 0.8196], ["O", "4a", 0.3316, 0.1756, 0.3971], ["O", "4a", 0.3696, 0.1863, 0.0443], ["O", "4a", 0.3823, 0.4195, 0.622], ["O", "4a", 0.481, 0.0244, 0.7516]], "relaxed_in": "r²SCAN", "starting_structure": "a calculated one from the Materials Project"}, "ground_state": {"method": "r²SCAN", "program": "dft", "energy_above_hull_meV_per_atom": 38, "band_gap_eV": 4.29, "magnetic_order": "none"}, "notes_on_the_results": {"notes": ["The gap with spin–orbit coupling is HSE06's, less the 0.01 eV that the coupling takes from the gap in r²SCAN on this structure."], "on_the_method": {"known_error": "In our tests on crystals other than halides to which it gave 4 to 6 eV, HSE06 missed 14 measured band gaps by 0.4 eV on average, nearly always too narrow, and 28 edges of absorption by as much, either way."}}, "run_times": {"this_property": ["HSE06 single point with band energies (32 atoms, 15 k-points, bands at 5 k-points): 65 s on 16 vCPUs (AMD EPYC).", "r²SCAN+SOC single point with band energies (32 atoms, 24 k-points, with a search for the band edges over many further k-points): 4.1 min on 16 vCPUs (AMD EPYC).", "Together these used 82 vCPU-minutes.", "Of these, the runs added for a study of the band edges with spin–orbit coupling (methods run: r²SCAN+SOC) used 65 vCPU-minutes.", "A calculation may also rest on runs that weren't added for it."]}}